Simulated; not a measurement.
{"series": "Co(cyclo[CCHCHCHCH])(Cp)* → Co(Cp)* + cyclo[CCHCHCHCH]* (Cp is cyclopentadienyl, C5H5), on the clean faces of conductors", "what_changes": "the face", "about": "These values are gathered from the members' own records, and the series may have further members that aren't given here. A pair of members is compared in the methods that have both. The methods disagree on it if two put it in opposite orders, each by more than any stated margin, and it's otherwise too close to tell if one is within that margin. Signs are counted likewise. A percentage is null where the mean size is within the margin. Agreement between methods doesn't show that they're right.", "quantities": [{"quantity": "the reaction's energy, in eV", "methods_and_checks": ["Plane-wave PAW DFT. rev-vdW-DF2 made the structures and vibrations, from starts that learned potentials proposed, and r²SCAN+rVV10, optB88-vdW and RPBE are single points on those structures. optB88-vdW is close kin to rev-vdW-DF2, so their agreement shows little, and RPBE has no dispersion, so it binds large fragments too weakly. A star marks what is adsorbed. Each fragment is alone in its cell on a clean face, where a film that grows is crowded and rough. Energies are electronic, with no zero-point energy unless they say so. Against 9 binding energies of H, O and small molecules on Ru, Rh and Ir, derived from measurements, the mean absolute error was 0.33 eV (29% of the mean size) in rev-vdW-DF2, 0.49 (43%) in r²SCAN+rVV10, 0.33 (29%) in optB88-vdW and 0.29 (25%) in RPBE. In rev-vdW-DF2, all of them were too strong. RPBE's error is mostly that of NH₃ and two alkanes, which it binds too weakly or not at all. In rev-vdW-DF2, 7 differences between them of over 0.2 eV (0.61 on average) were 25% off, and 100% had the right sign. So rev-vdW-DF2 missed our pass mark (0.2 eV and 25%, with differences under 50% off and 85% right in sign). Trends between faces are barely tested. No measured case had a halogen, a precursor or a large ligand, or was on Mo or a compound. In all 26 whole reactions that were checked against tabulated enthalpies (of metal halides, carbonyls and RuO₄), all four methods put the way from the gaseous precursor to the film too far uphill, by a mean 1.6 to 1.9 eV a molecule (47% to 57% of the mean size). Their spread doesn't show this error, and how it's shared among the steps is unknown."], "members": [{"member": "Co(0001)", "note": "Co(cyclo[CCHCHCHCH])(Cp)* changes the cell's moment by -1.1 μB in rev-vdW-DF2, but by +2.0 in r²SCAN+rVV10, so their magnetic states may differ. Co(cyclo[CCHCHCHCH])(Cp)* has a ring that lies on the slab, and holds its Co by only one carbon, so it's well on the way to splitting.", "rev-vdW-DF2": 0.67, "r²SCAN+rVV10": 0.78, "optB88-vdW": 0.64, "RPBE": 0.47}, {"member": "CoAl(110)", "note": "Co(cyclo[CCHCHCHCH])(Cp)* has a moment, but r²SCAN+rVV10 would make the whole slab a magnet. So that method ran without spin, and its energy includes rev-vdW-DF2's change with spin, of -0.06 eV. Co(cyclo[CCHCHCHCH])(Cp)* has a moment in RPBE that differs from rev-vdW-DF2's by over 2 μB, so that energy may include the slab's own magnetism. Co(cyclo[CCHCHCHCH])(Cp)* has a ring that lies on the slab, and holds its Co by only one carbon, so it's well on the way to splitting. Co(Cp)* has a moment, but r²SCAN+rVV10 would make the whole slab a magnet. So that method ran without spin, and its energy includes rev-vdW-DF2's change with spin, of -0.06 eV. Co(Cp)* has a moment in RPBE that differs from rev-vdW-DF2's by over 2 μB, so that energy may include the slab's own magnetism.", "rev-vdW-DF2": 0.49, "r²SCAN+rVV10": 0.59, "optB88-vdW": 0.41, "RPBE": 0.37}, {"member": "CoSi(100)", "note": "Co(cyclo[CCHCHCHCH])(Cp)* has a ring that lies on the slab, and holds its Co by only one carbon, so it's well on the way to splitting.", "rev-vdW-DF2": -0.3, "r²SCAN+rVV10": -0.34, "optB88-vdW": -0.43, "RPBE": -0.71}], "agreement": {"margin": 0.05, "all methods but RPBE": {"on_each_member's_sign": {"agree": 3, "disagree": 0}, "on_each_pair's_order": {"agree": 3, "disagree": 0}}, "all methods": {"on_each_member's_sign": {"agree": 3, "disagree": 0}, "on_each_pair's_order": {"agree": 3, "disagree": 0}}, "r²SCAN+rVV10 against rev-vdW-DF2": {"on_each_member's_sign": {"agree": 3, "disagree": 0}, "on_each_pair's_order": {"agree": 3, "disagree": 0}, "mean_difference": 0.0567, "mean_absolute_difference_as_percent_of_the_mean_size": 17.1, "mean_absolute_difference_in_changes_between_members_as_percent_of_their_mean_size": 15.5}, "optB88-vdW against rev-vdW-DF2": {"on_each_member's_sign": {"agree": 3, "disagree": 0}, "on_each_pair's_order": {"agree": 3, "disagree": 0}, "mean_difference": -0.08, "mean_absolute_difference_as_percent_of_the_mean_size": 16.4, "mean_absolute_difference_in_changes_between_members_as_percent_of_their_mean_size": 10.3}, "RPBE against rev-vdW-DF2": {"on_each_member's_sign": {"agree": 3, "disagree": 0}, "on_each_pair's_order": {"agree": 3, "disagree": 0}, "mean_difference": -0.243, "mean_absolute_difference_as_percent_of_the_mean_size": 50.0, "mean_absolute_difference_in_changes_between_members_as_percent_of_their_mean_size": 29.9}}}, {"quantity": "the barrier, as the rise from the reactants to the highest of them, the top and the products, in eV", "methods_and_checks": ["Plane-wave PAW DFT. rev-vdW-DF2 made the structures and vibrations, from starts that learned potentials proposed, and r²SCAN+rVV10, optB88-vdW and RPBE are single points on those structures. optB88-vdW is close kin to rev-vdW-DF2, so their agreement shows little, and RPBE has no dispersion, so it binds large fragments too weakly. A star marks what is adsorbed. Each fragment is alone in its cell on a clean face, where a film that grows is crowded and rough. Energies are electronic, with no zero-point energy unless they say so. Against 15 barriers of small molecules on Ru, Rh, Ir and NiAl, derived from measurements (three are those of functionals that match molecular beams, one of them RPBE), the mean absolute error was 0.41 eV (46% of the mean size) in rev-vdW-DF2, 0.50 (55%) in r²SCAN+rVV10, 0.35 (39%) in optB88-vdW and 0.16 (18%) in RPBE. On average rev-vdW-DF2 put the 7 from the gas 0.56 eV (77%) too low, the 5 splittings on the surface 0.29 eV (31%) too low and the 3 recombinations 0.28 eV (22%) too high. In rev-vdW-DF2, 29 differences between them of over 0.2 eV (0.87 on average) were 58% off, and 86% had the right sign. So rev-vdW-DF2 missed our pass mark (0.2 eV and 25%, with differences under 50% off and 85% right in sign). RPBE met it. Trends between faces are barely tested. No measured case had a halogen, a precursor or a large ligand, or was on Mo or a silicide. In all 26 whole reactions that were checked against tabulated enthalpies (of metal halides, carbonyls and RuO₄), all four methods put the way from the gaseous precursor to the film too far uphill, by a mean 1.6 to 1.9 eV a molecule (47% to 57% of the mean size). Their spread doesn't show this error, and how it's shared among the steps is unknown."], "members": [{"member": "Co(0001)", "note": "Co(cyclo[CCHCHCHCH])(Cp)* changes the cell's moment by -1.1 μB in rev-vdW-DF2, but by +2.0 in r²SCAN+rVV10, so their magnetic states may differ. Co(cyclo[CCHCHCHCH])(Cp)* has a ring that lies on the slab, and holds its Co by only one carbon, so it's well on the way to splitting. On a rigid slab the saddle has no imaginary mode, so its lowest one is left out of the rates. The top changes the cell's moment by -1.6 μB in rev-vdW-DF2, but by +2.2 in r²SCAN+rVV10, so their magnetic states may differ.", "rev-vdW-DF2": 0.8, "r²SCAN+rVV10": 0.78, "optB88-vdW": 0.76, "RPBE": 0.68}, {"member": "CoAl(110)", "note": "Co(cyclo[CCHCHCHCH])(Cp)* has a moment, but r²SCAN+rVV10 would make the whole slab a magnet. So that method ran without spin, and its energy includes rev-vdW-DF2's change with spin, of -0.06 eV. Co(cyclo[CCHCHCHCH])(Cp)* has a moment in RPBE that differs from rev-vdW-DF2's by over 2 μB, so that energy may include the slab's own magnetism. Co(cyclo[CCHCHCHCH])(Cp)* has a ring that lies on the slab, and holds its Co by only one carbon, so it's well on the way to splitting. Co(Cp)* has a moment, but r²SCAN+rVV10 would make the whole slab a magnet. So that method ran without spin, and its energy includes rev-vdW-DF2's change with spin, of -0.06 eV. Co(Cp)* has a moment in RPBE that differs from rev-vdW-DF2's by over 2 μB, so that energy may include the slab's own magnetism. The top had the program's warning on its electronic state: unconfirmed state.", "rev-vdW-DF2": 0.9, "r²SCAN+rVV10": 0.95, "optB88-vdW": 0.83, "RPBE": 0.97}, {"member": "CoSi(100)", "note": "Co(cyclo[CCHCHCHCH])(Cp)* has a ring that lies on the slab, and holds its Co by only one carbon, so it's well on the way to splitting. The top has a moment, but r²SCAN+rVV10 would make the whole slab a magnet. So that method ran without spin, and its energy includes rev-vdW-DF2's change with spin, of -0.03 eV.", "rev-vdW-DF2": 0.86, "r²SCAN+rVV10": 0.98, "optB88-vdW": 0.73, "RPBE": 0.45}], "agreement": {"margin": 0.05, "all methods but RPBE": {"on_each_member's_sign": {"agree": 3, "disagree": 0}, "on_each_pair's_order": {"agree": 1, "disagree": 0, "too_close_to_tell": 2}}, "all methods": {"on_each_member's_sign": {"agree": 3, "disagree": 0}, "on_each_pair's_order": {"agree": 1, "disagree": 1, "too_close_to_tell": 1}}, "r²SCAN+rVV10 against rev-vdW-DF2": {"on_each_member's_sign": {"agree": 3, "disagree": 0}, "on_each_pair's_order": {"agree": 2, "disagree": 0, "too_close_to_tell": 1}, "mean_difference": 0.05, "mean_absolute_difference_as_percent_of_the_mean_size": 7.4, "mean_absolute_difference_in_changes_between_members_as_percent_of_their_mean_size": 140.0}, "optB88-vdW against rev-vdW-DF2": {"on_each_member's_sign": {"agree": 3, "disagree": 0}, "on_each_pair's_order": {"agree": 1, "disagree": 0, "too_close_to_tell": 2}, "mean_difference": -0.08, "mean_absolute_difference_as_percent_of_the_mean_size": 9.4, "mean_absolute_difference_in_changes_between_members_as_percent_of_their_mean_size": 90.0}, "RPBE against rev-vdW-DF2": {"on_each_member's_sign": {"agree": 3, "disagree": 0}, "on_each_pair's_order": {"agree": 1, "disagree": 1, "too_close_to_tell": 1}, "mean_difference": -0.153, "mean_absolute_difference_as_percent_of_the_mean_size": 23.4, "mean_absolute_difference_in_changes_between_members_as_percent_of_their_mean_size": 480.0}}}]}